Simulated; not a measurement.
{"formula": "Cu2FeGeS4", "space_group": "I-42m", "property": "altermagnetism and spin splitting", "method": {"name": "r²SCAN", "program": "dft", "known_error": "Its classing of a given order agreed with a second analysis for all 137 antiferromagnets in our tests, so it is as sure as the calculated order and structure."}, "notes": ["These values belong to the calculated collinear order, which may well not be the real one, and another order would have others.", "In the calculated order, spins are opposed in half of the Fe–Fe pairs at 5.31 Å and in half at 6.43 Å. The real crystal's pattern can be another.", "The remaining notes are on the crystal's structure and ground state.", "r²SCAN can choose the wrong magnetic order, or give one to a crystal that really has none."], "caution": "The crystal's structure or ground state is in some doubt; see the notes after the results.", "structure": {"cell": {"a": 5.313, "c": 10.435}, "sites": [["Cu", "4d", 0, 0.5, 0.25], ["Fe", "2a", 0, 0, 0], ["Ge", "2b", 0, 0, 0.5], ["S", "8i", 0.2453, 0.2453, 0.374]], "relaxed_in": "r²SCAN", "starting_structure": "a measured one from the Crystallography Open Database"}, "values": {"is_altermagnet": false, "largest_spin_moment_within_a_sphere_μB": 3.21}, "measured": ["Measured: ordered moment 3.5 μB (for Fe, give or take 0.3, at 4.2 K, by neutron diffraction, on a powder)."], "ground_state": {"method": "r²SCAN", "program": "dft", "energy_above_hull_meV_per_atom": 0, "magnetic_order": "antiferromagnetic"}, "notes_on_the_results": {"notes": ["It isn't an altermagnet, since a translation takes one spin's atoms to the other's, which makes the two spins' bands the same at every k-point. None of the orders that were searched is one.", "The remaining notes are on the crystal's structure and ground state.", "Without a U, the gap in r²SCAN of a compound with moments on an open d shell can be several times too narrow."]}}